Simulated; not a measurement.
{"formula": "Fe6Ge5", "space_group": "C2/m", "property": "dilute substitutional solute", "of": {"solute": "P"}, "method": {"name": "r²SCAN supercell, relaxed in a fixed cell and corrected for its strain", "program": "dft", "known_error": "In pure non-magnetic metals, plain r²SCAN missed 22 measured heats of solution by 0.13 eV on average and up to 0.5, 32 changes of volume by 0.6 Å³ and up to 3.8, with transition metals' the worst, and 18 bindings with a vacancy by 0.07 eV and up to 0.2, and all three heats at saturation were 0.3 to 0.7 eV too high; no compound was checked; no magnet was checked in this functional."}, "notes": ["An element's sites are numbered in the order in which the structure lists them.", "The remaining notes are on the crystal's structure and ground state.", "r²SCAN puts the magnetic metals Cr, Fe and Co too low in energy beside many of their compounds, so one that has been made can seem unstable, most of all where that element is among its competing phases.", "r²SCAN can give a metal moments that are too large, or that the real one lacks, and can choose the wrong order."], "values": {"replaces": "Ge", "site": ["Ge", "4i", 0.1386, 0, 0.5018], "heat_of_solution_from_its_element_eV": -0.49, "chemical_potential_of_the_replaced_atom_for_that_heat_from_its_element_eV": 0.0, "heat_of_solution_at_saturation_eV": 0.31, "change_of_volume_Å3_per_solute_atom": -2.6}, "structure": {"cell": {"a": 9.848, "b": 7.941, "c": 7.772, "beta": 107.58}, "sites": [["Fe", "4e", 0.25, 0.25, 0], ["Fe", "4g", 0, 0.2514, 0], ["Fe", "4i", 0.0634, 0, 0.7728], ["Fe", "4i", 0.387, 0, 0.52], ["Fe", "8j", 0.1988, 0.247, 0.3231], ["Ge", "4i", 0.1386, 0, 0.5018], ["Ge", "4i", 0.151, 0, 0.1108], ["Ge", "4i", 0.346, 0, 0.8849], ["Ge", "8j", 0.0603, 0.3024, 0.7123]], "relaxed_in": "r²SCAN", "starting_structure": "a calculated one from the Materials Project"}, "ground_state": {"method": "r²SCAN", "program": "dft", "energy_above_hull_meV_per_atom": 103, "magnetic_order": "ferromagnetic"}, "notes_on_the_results": {"notes": ["One atom of P took the place of one of Ge or Fe in a ferromagnetic supercell of 88 atoms that repeats every 10.5 Å, and the atoms were relaxed in the fixed cell. Each of nine unlike sites was calculated.", "Its heat of solution on Ge1 is −0.49 eV, counted from black P (space group Cmce; measured enthalpies usually start from red P or else from white P, which lies higher), so dissolving it gives off heat. By these energies the host lies above a mixture of other phases, and so can't grow in equilibrium. The conditions that those would set stand in for its growth, with a chemical potential, counted from the element at 0 K, of 0.00 eV for Ge. The heat would be −0.45 eV on Ge4, −0.44 eV on Ge2, −0.13 eV on Ge3, 1.00 eV on Fe4, 1.19 eV on Fe5, 2.10 eV on Fe2, 2.13 eV on Fe1 and 2.17 eV on Fe3. At saturation the heat on Ge1 is 0.31 eV, with chemical potentials, counted from the elements at 0 K, of −0.80 eV for P and 0.00 eV for Ge, in equilibrium with elemental Ge, solid Fe₃Ge from the Materials Project and solid FeP from the Materials Project. The higher the heat at saturation, the less dissolves. The host lies 103 meV per atom above its competing phases of other formulas, and is taken as level with them for the chemical potentials, which is a convention: setting them by the host and some of those phases could move a heat by many times that much.", "With the P on Ge1, relaxing moves the nearest atoms: 7 Fe by 0.03 to 0.17 Å inwards; 1 Ge by 0.02 Å inwards. The P ends 0.09 Å off the site, and as nearest neighbours has 7 Fe at 2.28 to 2.59 Å and 1 Ge at 2.80 Å. By the cell's stress and the host's bulk modulus, each atom of P would shrink the crystal by 2.6 Å³, or 20% of a mean atom's volume. The P has next to no moment. It leaves the crystal's net moment as it is.", "On Ge4 the P would change the volume by −2.6 Å³, and has 7 Fe at 2.30 to 2.55 Å. On Ge2 it would change the volume by −2.5 Å³, and has 8 Fe at 2.31 to 2.53 Å and 2 Ge at 2.86 to 3.00 Å. On Ge3 it would change the volume by −2.5 Å³, and has 7 Fe at 2.36 to 2.49 Å and 1 Ge at 2.91 Å. On Fe4 it would change the volume by +4.0 Å³, and has 5 Fe at 2.23 to 2.57 Å and 5 Ge at 2.45 to 2.77 Å.", "No site between the atoms was calculated. Each cell was relaxed again after the P had been pushed 0.3 Å off its place, so that no symmetry could hold it. That lowered the cell's energy by 0.24 eV for the lone P on Fe1, and the results above are for that form. A lower form may still have been missed. Zero-point motion and the entropy of vibrations are left out."]}, "run_times": {"this_property": ["Choice of a supercell: 2 s on 16 vCPUs (AMD EPYC).", "r²SCAN single point (22 atoms, 480 k-points, spin-polarised): 5.1 min on 16 vCPUs (AMD EPYC).", "r²SCAN single point, 12 runs (spin-polarised): from 4.2 min (22 atoms, 480 k-points) to 23 min (88 atoms, 120 k-points) on 16 vCPUs (AMD EPYC), summing to 2.7 h.", "r²SCAN relaxation in a fixed cell, 28 runs (88 atoms, 18 k-points, spin-polarised): from 3.5 min (5 steps) to 15 min (11 steps) on 16 vCPUs, summing to 3.3 h.", "Together these used 97 vCPU-hours.", "Its runs, timed or not, include those on the perfect crystal, but not any shared ones behind its elements' energies and its competing phases."]}}